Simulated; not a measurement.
{"formula": "Mn5PdS8", "space_group": "F-43m", "property": "relaxed structure and formation energy", "method": {"name": "r²SCAN", "program": "dft", "known_error": "On magnetic metals in our tests, it missed measured formation enthalpies by 0.08 eV per atom and volumes by 2% on average. Its competing phases and elements may have used any of our builds. Put on one zero, their energies agreed within 0.13 meV per atom in nine of ten, but about one magnetic run in fifty ended in another state."}, "notes": ["A learned potential took the relaxation's first steps, and DFT finished it. No distortion of lower symmetry was looked for, except any that an order of spins or orbitals brings, so the crystal may be unstable against one.", "The hull is built from a list of measured and predicted phases of these elements, in the same method. Most of those were relaxed by a learned potential and then loosely by DFT, which in a few left the potential's cell as it was.", "In our tests the cohesive energies of 22 transition metals missed by 0.4 eV per atom on average, and a compound carries its elements' errors in proportion.", "The states at the Fermi level are averaged over about 0.1 eV.", "A label such as Mn1 counts that element's sites, in the structure's order.", "Our list of phases has no other structure of this formula, so none was compared.", "Without a U, r²SCAN can turn an insulating sulfide or selenide with moments into a metal, as r²SCAN did GaV₄S₈ in our tests, though most such metals had no gap in HSE06 either.", "r²SCAN can give a metal moments that are too large, or that the real one lacks, and can choose the wrong order.", "r²SCAN's large moments on Mn made several metals' volumes over 5% too large in our tests."], "caution": "Some of these results are doubtful; see the notes after them.", "values": {"formation_energy_eV_per_atom": -0.845, "energy_above_hull_meV_per_atom": 36, "cohesive_energy_eV_per_atom": 3.98, "band_gap_eV": 0.0, "states_at_fermi_level_per_eV_per_atom": 0.35, "unenhanced_sommerfeld_coefficient_mJ_per_K2_per_mol_of_atoms": 0.83, "density_g_per_cm3": 4.15, "volume_Å3_per_atom": 18.24, "magnetic_order": "ferrimagnetic", "kind_of_order_is_decided_in_this_method": true, "net_moment_μB_per_formula_unit": 9.02, "dimensions_of_bonding": 3, "is_polar": false, "nearest_neighbours_Å": {"Mn–S": 2.35, "Pd–S": 2.36}, "neighbours": {"Mn1": "4 S at 2.35 Å [MnS₄ tetrahedron]", "Mn2": "6 S (3 at 2.41 and 3 at 2.43 Å) [MnS₆ octahedron, angles 85 to 95°]", "Pd": "4 S at 2.36 Å [PdS₄ tetrahedron]", "S1": "1 Pd at 2.36 Å and 3 Mn at 2.41 Å", "S2": "4 Mn (1 at 2.35 and 3 at 2.43 Å)"}, "shortest_distances_of_other_pairs_Å": {"Mn–Mn": 3.55}, "lowest_mixture_of_other_formulas": [{"formula": "MnS", "space_group": "F-43m", "share_of_atoms": 0.429, "formation_energy_eV_per_atom": -1.12, "structure_is_from": "the Materials Project"}, {"formula": "MnS2", "space_group": "P-3m1", "share_of_atoms": 0.429, "formation_energy_eV_per_atom": -0.782, "structure_is_by_analogy": true}, {"formula": "PdS", "space_group": "P4_2/m", "share_of_atoms": 0.143, "formation_energy_eV_per_atom": -0.467, "structure_is_from": "the Materials Project"}], "energy_above_that_mixture_meV_per_atom": 36}, "structure": {"cell": {"a": 10.07}, "sites": [["Mn", "4a", 0, 0, 0], ["Mn", "16e", 0.6245, 0.6245, 0.6245], ["Pd", "4c", 0.25, 0.25, 0.25], ["S", "16e", 0.3852, 0.3852, 0.3852], ["S", "16e", 0.8655, 0.8655, 0.8655]], "relaxed_in": "r²SCAN", "before_relaxation": {"source": "a calculated one from the Alexandria database", "space_group": "F-43m", "cell": {"a": 9.878}, "sites": [["Mn", "4a", 0, 0, 0], ["Mn", "16e", 0.6215, 0.6215, 0.6215], ["Pd", "4c", 0.25, 0.25, 0.25], ["S", "16e", 0.3869, 0.3869, 0.3869], ["S", "16e", 0.8638, 0.8638, 0.8638]]}}, "notes_on_the_results": {"notes": ["Through its 4 S, Mn1 shares corners with 12 Mn (Mn–S–Mn 122°). Through its 6 S, Mn2 shares edges with 6 Mn, and corners with 3 Mn (Mn–S–Mn 122°) and 3 Pd. Through its 4 S, Pd shares corners with 12 Mn.", "The formation energy is relative to antiferromagnetic δ-Mn (lower in r²SCAN than its usual form), fcc Pd (ferromagnetic in r²SCAN, unlike the real metal; the moments lower that metal by about 10 meV per Pd atom) and orthorhombic S₈.", "The MnS in the mixture lies 45 meV per atom below its usual form, which is in space group Fm-3m (COD 9008675).", "The relaxed crystal is itself among the listed phases, one from Alexandria.", "The Mn ions lie on a symmetry axis and, by a rough count from the net moment, may have their d level partly filled, and no run started from a Jahn–Teller distortion that alternates from ion to ion. So r²SCAN could have missed a gap that needs such a distortion, or an order of the orbitals or charges."]}, "run_times": {"relaxation_and_ground_state": ["The learned potential PET-OMat, first guess at the structure, which DFT may not use (14 atoms): 9 s on 4 vCPUs (Intel Xeon).", "r²SCAN single point, 2 runs (14 atoms, spin-polarised): 22 s (4×4×4 k-mesh) and 33 s (7×7×7 k-mesh) on 4 vCPUs.", "r²SCAN relaxation (14 atoms, 6×6×6 k-mesh, spin-polarised, 6 steps): 43 s on 4 vCPUs (Intel Xeon 6975P-C).", "r²SCAN single point (14 atoms, 6×6×6 k-mesh, spin-polarised, light settings): 23 s on 4 vCPUs (Intel Xeon 6975P-C).", "r²SCAN single point, 22 runs (spin-polarised): from 8 s (14 atoms, 6×6×6 k-mesh, light settings) to 2.3 min (28 atoms, 108 k-points, light settings) on 4 vCPUs, summing to 21 min.", "r²SCAN single point (28 atoms, 108 k-points, spin-polarised, light settings): 37 s on 16 vCPUs (AMD EPYC).", "r²SCAN relaxation, 2 runs (spin-polarised): 65 s (14 atoms, 6×6×6 k-mesh, 5 steps) and 1.9 min (28 atoms, 72 k-points, 6 steps) on 4 vCPUs (Intel Xeon).", "r²SCAN single point with band energies, 2 runs (14 atoms, 7×7×7 k-mesh, spin-polarised): 19 s (bands at 2 k-points) and 44 s (bands at 47 k-points) on 4 vCPUs.", "Together these used 2.0 vCPU-hours."]}}